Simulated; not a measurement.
{"formula": "CsMnPuI6", "space_group": "P312", "property": "relaxed structure and formation energy", "method": {"name": "r²SCAN+U+rVV10 (U = 1.7 eV on Mn)", "program": "dft", "known_error": "On oxides and halides with a U in our tests, it missed measured formation enthalpies by 0.03 eV per atom and volumes by 2% on average."}, "notes": ["A learned potential took the relaxation's first steps, and DFT finished it. No distortion of lower symmetry was looked for, except any that an order of spins or orbitals brings, so the crystal may be unstable against one.", "The values with spin–orbit coupling rest on a further run, with no atom moved and the spins started along c. All the others leave it out. With Pa to Cm we haven't tested the coupling's effect on the formation energy against measurement, and it can differ much between functionals and between programs.", "The hull is built from a list of measured and predicted phases of these elements, in the same method. Most of those were relaxed by a learned potential and then loosely by DFT, which in a few left the potential's cell as it was.", "The energies of the metals with a U, and of O₂, F₂ and Cl₂, each have a shift that is fitted to measured formation enthalpies.", "The density takes Pu's mass number as 244.", "Our list of phases has no other structure of this formula, so none was compared.", "A partly filled 5f shell has several states in r²SCAN, and a calculation can end in one that is up to 0.1 eV per atom above the lowest, with another gap and another ranking of the magnetic orders.", "The moments on plutonium are the spins alone, without the orbital moment, which opposes the spin and is usually as large or larger. The real moments on plutonium, and their order, may be quite different, or they may vanish. With five 5f electrons plutonium's real moment is about 1 μB at most, and with six it is zero, so a larger spin here doesn't mean a larger real moment.", "Plutonium has no stable isotope, so this crystal is radioactive.", "Its gap is called direct or indirect in the zone of the magnetic cell, which is twice as large as the crystal's primitive cell and folds its bands. r²SCAN puts the filled 5f levels of plutonium too high and the empty ones too low, so the real gap may be much wider than r²SCAN's, as it was by 1.5 to 2 eV in our tests of three dioxides.", "With spin–orbit coupling a gap in r²SCAN+U+rVV10 is usually too narrow, so it needn't be nearer the real one than the gap without.", "r²SCAN+U+rVV10 can choose the wrong magnetic order, or give one to a crystal that really has none."], "caution": "Some of these results are doubtful; see the notes after them.", "values": {"formation_energy_eV_per_atom": -1.272, "energy_above_hull_meV_per_atom": 57, "band_gap_eV": 1.06, "gap_is_direct": true, "least_direct_gap_eV": 1.06, "density_g_per_cm3": 4.52, "volume_Å3_per_atom": 48.69, "magnetic_order": "antiferromagnetic", "kind_of_order_is_decided_in_this_method": true, "net_moment_μB_per_formula_unit": 0.0, "formation_energy_with_spin_orbit_eV_per_atom": -1.245, "band_gap_with_spin_orbit_eV": 0.91, "dimensions_of_bonding": 3, "is_polar": false, "nearest_neighbours_Å": {"Mn–I": 2.93, "Pu–I": 3.1, "Cs–I": 3.77}, "neighbours": {"Cs": "6 I at 3.77 Å [CsI₆ octahedron, angles 80 to 102°]", "Mn": "6 I at 2.93 Å [MnI₆ octahedron, angles 88 to 95°]", "Pu": "6 I at 3.10 Å [PuI₆ octahedron, angles 82 to 95°]", "I": "1 Mn at 2.93 Å, 1 Pu at 3.10 Å and 1 Cs at 3.77 Å"}, "lowest_mixture_of_other_formulas": [{"formula": "Cs2PuI5", "space_group": "Pnma", "share_of_atoms": 0.444, "formation_energy_eV_per_atom": -1.646, "structure_is_from": "Alexandria"}, {"formula": "MnI2", "space_group": "P-3m1", "share_of_atoms": 0.333, "formation_energy_eV_per_atom": -0.848, "structure_is_from": "the Materials Project"}, {"formula": "PuI3", "space_group": "Cmcm", "share_of_atoms": 0.222, "formation_energy_eV_per_atom": -1.414, "structure_is_from": "the Materials Project"}], "energy_above_that_mixture_meV_per_atom": 57}, "structure": {"cell": {"a": 7.714, "c": 8.502}, "sites": [["Cs", "1a", 0, 0, 0], ["Mn", "1d", "1/3", "2/3", 0.5], ["Pu", "1f", "2/3", "1/3", 0.5], ["I", "6l", 0.017, 0.3711, 0.297]], "relaxed_in": "r²SCAN+U+rVV10 (U = 1.7 eV on Mn)", "before_relaxation": {"source": "a calculated one from the Alexandria database", "space_group": "P312", "cell": {"a": 7.821, "c": 8.707}, "sites": [["Cs", "1a", 0, 0, 0], ["Mn", "1d", "1/3", "2/3", 0.5], ["Pu", "1f", "2/3", "1/3", 0.5], ["I", "6l", 0.018, 0.3769, 0.3035]]}}, "notes_on_the_results": {"notes": ["Through its 6 I, Mn shares edges with 3 Pu. Through its 6 I, Pu shares edges with 3 Mn. That count leaves out Cs.", "The formation energy is relative to bcc Cs, Mn's fitted energy, distorted δ-Pu (not its usual form, antiferromagnetic in r²SCAN+rVV10, unlike the real metal) and solid I₂.", "In its magnetic order, a distortion shifts atoms by up to 0.02 Å, which is averaged out in the structure that is given.", "Occupations of the d shells' natural orbitals, out of 1 for each spin, with U = 1.7 eV on Mn: Mn, majority 1.00 × 5 and minority 0.11, 0.10, 0.02 × 3.", "Its band edges weren't searched for again with spin–orbit coupling, so its gap with that may be too wide."]}, "run_times": {"relaxation_and_ground_state": ["The learned potential PET-OMat, first guess at the structure, which DFT may not use (9 atoms): 10 s on 4 vCPUs (AMD EPYC).", "r²SCAN+U+rVV10 single point, 3 runs (9 atoms, spin-polarised): from 94 s to 2.2 min (both of those: 4×4×4 k-mesh, light settings) on 4 vCPUs (Intel Xeon), summing to 5.5 min.", "r²SCAN+U+rVV10 single point, 7 runs (spin-polarised): from 38 s to 6.4 min (both of those: 18 atoms, 32 k-points, light settings) on 16 vCPUs (Intel Xeon), summing to 21 min.", "r²SCAN+U+rVV10 relaxation, 4 runs (spin-polarised): from 78 s (9 atoms, 5×5×5 k-mesh, 2 steps) to 11 min (18 atoms, 48 k-points, 2 steps) on 16 vCPUs (Intel Xeon), summing to 29 min.", "r²SCAN+U+rVV10 single point with band energies, 3 runs (18 atoms, spin-polarised): from 2.4 min (8 k-points, bands at 12 k-points) to 16 min (48 k-points, bands at 69 k-points) on 16 vCPUs (Intel Xeon), summing to 27 min.", "r²SCAN+U+rVV10+SOC single point with band energies (18 atoms, 8 k-points, bands at 12 k-points): 21 min on 16 vCPUs (Intel Xeon).", "Together these used 27 vCPU-hours."]}}